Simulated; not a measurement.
{"series": "Ions by the loss of Cl from SnHₙCl2, in the gas", "what_changes": "the number of H ligands, n", "about": "These values are gathered from the members' own records, and the series may have further members that aren't given here. A pair of members is compared in the methods that have both. The methods disagree on it if two put it in opposite orders, each by more than any stated margin, and it's otherwise too close to tell if one is within that margin. Signs are counted likewise. A percentage is null where the mean size is within the margin. Agreement between methods doesn't show that they're right.", "quantities": [{"quantity": "the threshold at 0 K of dissociative attachment, with the electron on what is lost, in eV", "methods_and_checks": ["A threshold is the least energy that an electron has to bring for the parts at rest, with no barrier or resonance calculated, and a negative one means that the step gives out energy. Single points in PySCF, in a triple-zeta basis with diffuse functions (quadruple zeta for CCSD(T)), on ωB97X-D3(BJ) structures, with a shared spin–orbit shift and, unless the value is vertical, zero-point energy. A member may never have been made. Each ion has the lowest form that any start reached. Other isomers weren't searched for, and may lie lower. Thresholds of attachment aren't checked against measurements."], "members": [{"member": "e⁻ + SnCl2 → SnCl + Cl⁻", "ωB97M-V": 0.33, "PBE0-D3(BJ)": 0.4, "r²SCAN-D4": 0.4, "B2GP-PLYP-D3(BJ)": 0.4, "CCSD(T)": 0.37}, {"member": "e⁻ + SnHCl2 → SnHCl + Cl⁻", "ωB97M-V": -1.13, "PBE0-D3(BJ)": -1.0, "r²SCAN-D4": -0.93, "B2GP-PLYP-D3(BJ)": -1.13, "CCSD(T)": -1.15}, {"member": "e⁻ + SnH2Cl2 → SnH2Cl + Cl⁻", "ωB97M-V": 0.31, "PBE0-D3(BJ)": 0.33, "r²SCAN-D4": 0.27, "B2GP-PLYP-D3(BJ)": 0.35, "CCSD(T)": 0.38}], "agreement": {"margin": 0.05, "all methods": {"on_each_member's_sign": {"agree": 3, "disagree": 0}, "on_each_pair's_order": {"agree": 2, "disagree": 0, "too_close_to_tell": 1}}, "PBE0-D3(BJ) against ωB97M-V": {"on_each_member's_sign": {"agree": 3, "disagree": 0}, "on_each_pair's_order": {"agree": 2, "disagree": 0, "too_close_to_tell": 1}, "mean_difference": 0.0733, "mean_absolute_difference_as_percent_of_the_mean_size": 12.4, "mean_absolute_difference_in_changes_between_members_as_percent_of_their_mean_size": 7.5}, "r²SCAN-D4 against ωB97M-V": {"on_each_member's_sign": {"agree": 3, "disagree": 0}, "on_each_pair's_order": {"agree": 2, "disagree": 0, "too_close_to_tell": 1}, "mean_difference": 0.0767, "mean_absolute_difference_as_percent_of_the_mean_size": 17.5, "mean_absolute_difference_in_changes_between_members_as_percent_of_their_mean_size": 16.4}, "B2GP-PLYP-D3(BJ) against ωB97M-V": {"on_each_member's_sign": {"agree": 3, "disagree": 0}, "on_each_pair's_order": {"agree": 2, "disagree": 0, "too_close_to_tell": 1}, "mean_difference": 0.0367, "mean_absolute_difference_as_percent_of_the_mean_size": 6.2, "mean_absolute_difference_in_changes_between_members_as_percent_of_their_mean_size": 4.8}, "CCSD(T) against ωB97M-V": {"on_each_member's_sign": {"agree": 3, "disagree": 0}, "on_each_pair's_order": {"agree": 2, "disagree": 0, "too_close_to_tell": 1}, "mean_difference": 0.03, "mean_absolute_difference_as_percent_of_the_mean_size": 7.3, "mean_absolute_difference_in_changes_between_members_as_percent_of_their_mean_size": 6.2}}}, {"quantity": "the threshold at 0 K of dissociative ionisation, in eV", "methods_and_checks": ["A threshold is the least energy that an electron has to bring for the parts at rest, with no barrier or resonance calculated, and a negative one means that the step gives out energy. Single points in PySCF, in a triple-zeta basis with diffuse functions (quadruple zeta for CCSD(T)), on ωB97X-D3(BJ) structures, with a shared spin–orbit shift and, unless the value is vertical, zero-point energy. A member may never have been made. Each ion has the lowest form that any start reached. Other isomers weren't searched for, and may lie lower. The check that follows covers only the members that are marked as within it. On 16 measured thresholds of dissociative ionisation (of halomethanes, three hydrides and three carbonyls), ωB97M-V is off by a mean of 0.25 eV (2.1%), which passes the limit of 3% that was set beforehand, as do its trends."], "members": [{"member": "e⁻ + SnCl2 → SnCl⁺ + Cl + 2 e⁻", "ωB97M-V": 11.07, "PBE0-D3(BJ)": 11.11, "r²SCAN-D4": 11.21, "B2GP-PLYP-D3(BJ)": 11.03, "CCSD(T)": 11.06}, {"member": "e⁻ + SnHCl2 → SnHCl⁺ (rearranged) + Cl + 2 e⁻", "note": "SnHCl⁺ has 1 stretched or broken Sn–H bond (3.25 Å) and 1 new Cl–H contact at a bonding distance (1.29 Å). So this value isn't comparable with an intact ion's.", "ωB97M-V": 10.94, "PBE0-D3(BJ)": 11.02, "r²SCAN-D4": 11.25, "B2GP-PLYP-D3(BJ)": 10.85, "CCSD(T)": 10.93}, {"member": "e⁻ + SnH2Cl2 → SnH2Cl⁺ + Cl + 2 e⁻", "ωB97M-V": 11.72, "PBE0-D3(BJ)": 11.7, "r²SCAN-D4": 11.79, "B2GP-PLYP-D3(BJ)": 11.67, "CCSD(T)": 11.74}], "agreement": {"margin": 0.05, "all methods": {"on_each_member's_sign": {"agree": 3, "disagree": 0}, "on_each_pair's_order": {"agree": 2, "disagree": 0, "too_close_to_tell": 1}}, "PBE0-D3(BJ) against ωB97M-V": {"on_each_member's_sign": {"agree": 3, "disagree": 0}, "on_each_pair's_order": {"agree": 3, "disagree": 0}, "mean_difference": 0.0333, "mean_absolute_difference_as_percent_of_the_mean_size": 0.4, "mean_absolute_difference_in_changes_between_members_as_percent_of_their_mean_size": 12.8}, "r²SCAN-D4 against ωB97M-V": {"on_each_member's_sign": {"agree": 3, "disagree": 0}, "on_each_pair's_order": {"agree": 2, "disagree": 0, "too_close_to_tell": 1}, "mean_difference": 0.173, "mean_absolute_difference_as_percent_of_the_mean_size": 1.5, "mean_absolute_difference_in_changes_between_members_as_percent_of_their_mean_size": 30.8}, "B2GP-PLYP-D3(BJ) against ωB97M-V": {"on_each_member's_sign": {"agree": 3, "disagree": 0}, "on_each_pair's_order": {"agree": 3, "disagree": 0}, "mean_difference": -0.06, "mean_absolute_difference_as_percent_of_the_mean_size": 0.5, "mean_absolute_difference_in_changes_between_members_as_percent_of_their_mean_size": 6.4}, "CCSD(T) against ωB97M-V": {"on_each_member's_sign": {"agree": 3, "disagree": 0}, "on_each_pair's_order": {"agree": 3, "disagree": 0}, "mean_difference": 0.0, "mean_absolute_difference_as_percent_of_the_mean_size": 0.1, "mean_absolute_difference_in_changes_between_members_as_percent_of_their_mean_size": 3.8}}}, {"quantity": "the threshold at 0 K of dissociative attachment, with the electron on what remains, in eV", "methods_and_checks": ["A threshold is the least energy that an electron has to bring for the parts at rest, with no barrier or resonance calculated, and a negative one means that the step gives out energy. Single points in PySCF, in a triple-zeta basis with diffuse functions (quadruple zeta for CCSD(T)), on ωB97X-D3(BJ) structures, with a shared spin–orbit shift and, unless the value is vertical, zero-point energy. A member may never have been made. Each ion has the lowest form that any start reached. Other isomers weren't searched for, and may lie lower. Thresholds of attachment aren't checked against measurements."], "members": [{"member": "e⁻ + SnCl2 → SnCl⁻ + Cl", "ωB97M-V": 2.61, "PBE0-D3(BJ)": 2.54, "r²SCAN-D4": 2.52, "B2GP-PLYP-D3(BJ)": 2.6, "CCSD(T)": 2.53}, {"member": "e⁻ + SnHCl2 → SnHCl⁻ + Cl", "ωB97M-V": 1.05, "PBE0-D3(BJ)": 1.07, "r²SCAN-D4": 1.12, "B2GP-PLYP-D3(BJ)": 1.0, "CCSD(T)": 0.97}, {"member": "e⁻ + SnH2Cl2 → SnH2Cl⁻ + Cl", "ωB97M-V": 1.35, "PBE0-D3(BJ)": 1.36, "r²SCAN-D4": 1.36, "B2GP-PLYP-D3(BJ)": 1.32, "CCSD(T)": 1.32}], "agreement": {"margin": 0.05, "all methods": {"on_each_member's_sign": {"agree": 3, "disagree": 0}, "on_each_pair's_order": {"agree": 3, "disagree": 0}}, "PBE0-D3(BJ) against ωB97M-V": {"on_each_member's_sign": {"agree": 3, "disagree": 0}, "on_each_pair's_order": {"agree": 3, "disagree": 0}, "mean_difference": -0.0133, "mean_absolute_difference_as_percent_of_the_mean_size": 2.0, "mean_absolute_difference_in_changes_between_members_as_percent_of_their_mean_size": 5.8}, "r²SCAN-D4 against ωB97M-V": {"on_each_member's_sign": {"agree": 3, "disagree": 0}, "on_each_pair's_order": {"agree": 3, "disagree": 0}, "mean_difference": -0.00333, "mean_absolute_difference_as_percent_of_the_mean_size": 3.4, "mean_absolute_difference_in_changes_between_members_as_percent_of_their_mean_size": 10.3}, "B2GP-PLYP-D3(BJ) against ωB97M-V": {"on_each_member's_sign": {"agree": 3, "disagree": 0}, "on_each_pair's_order": {"agree": 3, "disagree": 0}, "mean_difference": -0.03, "mean_absolute_difference_as_percent_of_the_mean_size": 1.8, "mean_absolute_difference_in_changes_between_members_as_percent_of_their_mean_size": 2.6}, "CCSD(T) against ωB97M-V": {"on_each_member's_sign": {"agree": 3, "disagree": 0}, "on_each_pair's_order": {"agree": 3, "disagree": 0}, "mean_difference": -0.0633, "mean_absolute_difference_as_percent_of_the_mean_size": 3.8, "mean_absolute_difference_in_changes_between_members_as_percent_of_their_mean_size": 3.2}}}]}